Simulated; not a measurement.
{"formula": "Zr5TiAl3", "space_group": "P6_3/mcm", "property": "altermagnetism and spin splitting", "method": {"name": "r²SCAN", "program": "dft", "known_error": "Its classing of a given order agreed with a second analysis for all 137 antiferromagnets in our tests, so it is as sure as the calculated order and structure."}, "notes": ["The remaining notes are on the crystal's structure and ground state.", "r²SCAN can give a metal moments that are too large, or that the real one lacks, and can choose the wrong order."], "values": {"is_altermagnet": false, "largest_spin_moment_within_a_sphere_μB": 1.18, "best_other_order_less_best_altermagnet_meV_per_magnetic_atom": -5.2}, "structure": {"cell": {"a": 8.428, "c": 5.876}, "sites": [["Zr", "4d", "1/3", "2/3", 0], ["Zr", "6g", 0.3188, 0, 0.25], ["Ti", "2b", 0, 0, 0], ["Al", "6g", 0.6567, 0, 0.25]], "relaxed_in": "r²SCAN", "starting_structure": "a calculated one from the Alexandria database"}, "ground_state": {"method": "r²SCAN", "program": "dft", "energy_above_hull_meV_per_atom": 24, "magnetic_order": "antiferromagnetic"}, "notes_on_the_results": {"notes": ["In the calculated order, spins are opposed in all of the Ti–Ti pairs at 2.94 Å. The real crystal's pattern can be another.", "It isn't an altermagnet, since a translation takes one spin's atoms to the other's, which makes the two spins' bands the same at every k-point. Of the orders that were searched, the best altermagnet lies 5.2 meV per Ti higher. That compares the best order of each sort on the structure and k-points of the search's rougher runs, and so leaves out what each gains by relaxing. The two oppose about the same shares of the near pairs of spins, so a list of orders by those shares may show them as one."]}}